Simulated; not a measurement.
{"formula": "LaMgSi", "space_group": "P4/nmm", "property": "magnetic ground state among collinear orders", "method": {"name": "r²SCAN", "program": "dft", "known_error": "On metals with no moment on V to Ni or in an f shell in our tests, it told rightly whether a magnet has a net moment or is an antiferromagnet in 4 of 7, gave moments to 7 of 18 that have no magnetic order, and made weak magnets' moments several times too large. Its competing phases and elements may have used any of our builds. Put on one zero, their energies agreed within 0.13 meV per atom in nine of ten, but about one magnetic run in fifty ended in another state."}, "notes": ["The moments are spins alone, and a site's is that within a sphere whose radius is about 0.4 of its atom's shortest bond.", "The polarisation is averaged over about 0.1 eV.", "r²SCAN can give a metal moments that are too large, or that the real one lacks, and can choose the wrong order."], "caution": "Some of these results are doubtful; see the notes after them.", "values": {"magnetic_order": "ferromagnetic", "kind_of_order_is_decided_in_this_method": true, "net_moment_μB_per_formula_unit": 0.82, "magnetisation_T": 0.13, "site_moments_μB": {"La": 0.3, "Si": -0.04}, "spin_polarisation_at_fermi_level_percent": 0, "list_of_orders": [{"order": "parallel spins", "energy_meV_per_magnetic_atom": 0}, {"order": "spins opposed in none of the La–La pairs at 3.83 Å and all at 6.26 Å", "energy_meV_per_magnetic_atom": 18.7}, {"order": "spins opposed in 1/4 of the La–La pairs at 3.83 Å and 1/4 at 6.26 Å (0.2 μB on La)", "energy_meV_per_magnetic_atom": 52}, {"order": "no moments", "energy_meV_per_magnetic_atom": 112}]}, "structure": {"origin_choice": 2, "cell": {"a": 4.348, "c": 7.738}, "sites": [["La", "2c", 0.25, 0.25, 0.3524], ["Mg", "2a", 0.75, 0.25, 0], ["Si", "2c", 0.25, 0.25, 0.7759]], "relaxed_in": "r²SCAN", "starting_structure": "a calculated one from the Alexandria database"}, "ground_state": {"method": "r²SCAN", "program": "dft", "energy_above_hull_meV_per_atom": 26}, "notes_on_the_results": {"notes": ["By their coarse meshes of k-points, the list's energies can be several meV off.", "This is the lowest state found from eight collinear starts. The list's distances and energies, per La, are from rougher runs with fewer k-points, on the structure relaxed from parallel spins. With the full k-points, and relaxed only where that promised a gain, the best other state lies 16.0 meV per La higher."]}}